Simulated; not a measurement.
{"formula": "Zr3Rh5", "space_group": "Cmcm", "property": "relaxed structure and formation energy", "method": {"name": "r²SCAN", "program": "dft", "known_error": "On alloys and other crystals with few anions or none in our tests, it missed measured formation enthalpies by 0.05 eV per atom and volumes by 1.5% on average. Its competing phases and elements may have used one too. Put on one zero, their energies agreed within 0.13 meV per atom in nine of ten, but about one magnetic run in fifty ended in another state."}, "notes": ["The hull is built from a list of measured and predicted phases of these elements, in the same method. Most of those were relaxed by a learned potential and then loosely by DFT, which in a few left the potential's cell as it was.", "In our tests the cohesive energies of 22 transition metals missed by 0.4 eV per atom on average, and a compound carries its elements' errors in proportion.", "The states at the Fermi level are averaged over about 0.1 eV.", "A label such as Zr1 counts that element's sites, in the structure's order.", "The formation energy is relative to ω-Zr (lower in r²SCAN than its usual form) and fcc Rh."], "structure": {"cell": {"a": 8.719, "b": 7.006, "c": 8.618}, "sites": [["Zr", "4c", 0, 0.0647, 0.25], ["Zr", "8e", 0.2928, 0, 0], ["Rh", "4c", 0, 0.4882, 0.25], ["Rh", "8f", 0, 0.2113, 0.5263], ["Rh", "8g", 0.2354, 0.7587, 0.25]], "relaxed_in": "r²SCAN", "before_relaxation": {"source": "a calculated one from the Materials Project", "space_group": "Cmcm", "cell": {"a": 8.722, "b": 7.003, "c": 8.635}, "sites": [["Zr", "4c", 0, 0.0637, 0.25], ["Zr", "8e", 0.2926, 0, 0], ["Rh", "4c", 0, 0.4877, 0.25], ["Rh", "8f", 0, 0.2117, 0.5259], ["Rh", "8g", 0.2351, 0.7592, 0.25]]}}, "values": {"formation_energy_eV_per_atom": -0.865, "energy_above_hull_meV_per_atom": 0, "cohesive_energy_eV_per_atom": 6.4, "band_gap_eV": 0.0, "states_at_fermi_level_per_eV_per_atom": 0.36, "unenhanced_sommerfeld_coefficient_mJ_per_K2_per_mol_of_atoms": 0.86, "density_g_per_cm3": 9.95, "volume_Å3_per_atom": 16.45, "magnetic_order": "none", "dimensions_of_bonding": 3, "is_polar": false, "nearest_neighbours_Å": {"Zr–Rh": 2.59, "Rh–Rh": 2.79}, "neighbours": {"Zr1": "9 Rh at 2.59 to 2.97 Å and 4 Zr at 3.37 Å", "Zr2": "10 Rh at 2.72 to 2.96 Å and 5 Zr (2 at 3.37, 2 at 3.58 and 1 at 3.61 Å)", "Rh1": "8 Rh at 2.79 to 3.07 Å and 5 Zr (4 at 2.81 and 1 at 2.97 Å)", "Rh2": "6 Zr at 2.59 to 2.96 Å and 5 Rh at 2.82 to 3.07 Å", "Rh3": "6 Zr at 2.68 to 2.97 Å and 4 Rh (1 at 2.79, 1 at 2.81 and 2 at 2.82 Å)"}, "lowest_mixture_of_other_formulas": [{"formula": "Zr3Rh4", "space_group": "R-3", "share_of_atoms": 0.7, "formation_energy_eV_per_atom": -0.875, "structure_is_from": "Alexandria"}, {"formula": "ZrRh3", "space_group": "Pm-3m", "share_of_atoms": 0.3, "formation_energy_eV_per_atom": -0.74, "structure_is_from": "the Materials Project"}], "energy_above_that_mixture_meV_per_atom": -31}, "notes_on_the_results": {"notes": ["DFT reaches this structure both by itself and after a learned potential has taken the relaxation's first steps. No distortion of lower symmetry was looked for, except any that an order of spins or orbitals brings, so the crystal may be unstable against one.", "Another structure of this formula, one built by analogy with a form of Hf₃Rh₅, in space group Pbam, lies 2 meV per atom above the crystal, which counts as a tie, and has nearly the same volume.", "The relaxed crystal is itself among the listed phases, one from the Materials Project, and the Materials Project or the COD lists a sample in its space group.", "No lower state came from starting with parallel spins."]}, "run_times": {"relaxation_and_ground_state": ["r²SCAN single point, 3 runs (16 atoms): from 13 s (144 k-points, light settings) to 18 s (32 k-points, spin-polarised) on 4 vCPUs (AMD EPYC), summing to 49 s.", "r²SCAN single point, 3 runs (16 atoms): from 11 s (144 k-points, spin-polarised, light settings) to 12 s (360 k-points) on 16 vCPUs (AMD EPYC), summing to 34 s.", "r²SCAN relaxation, 2 runs (16 atoms): 7 s (60 k-points, 3 steps) and 14 s (144 k-points, 8 steps) on 16 vCPUs (AMD EPYC).", "r²SCAN single point with band energies (16 atoms, 192 k-points, bands at 153 k-points): 24 s on 16 vCPUs (AMD EPYC).", "Together these used 24 vCPU-minutes."]}}